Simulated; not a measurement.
{"material": "amorphous Ni₈₂P₁₁Zr₇", "nominal_atomic_percent": {"Ni": 82.0, "P": 11.0, "Zr": 7.0}, "how_its_cells_were_made": "The learned potential PET-MAD-S 1.6 cooled 6 melts of about 100 atoms (starting temperature 1600 to 1800 K) at 18 to 19 K/ps, with its pressure corrected to DFT's, to 45% of their starting temperature, and then to 300 K in a few ps. VASP, in r²SCAN at one k-point, with collinear spin from a ferromagnetic start, then relaxed each glass's atoms and volume at 0 K. So fast a quench leaves more disorder than a real glass has, and the composition may really crystallise or unmix.", "cell": "Number 3 of 6. One cell's values scatter about the glass's.", "atoms_in_the_cell": {"Ni": 84, "P": 12, "Zr": 7}, "structure": {"method": "A learned potential's quench, relaxed in r²SCAN by VASP.", "cubic_cell_side_angstrom": 10.558, "positions_angstrom": {"Ni": [[9.28, 6.13, 3.72], [10.5, 1.61, 9.42], [0.73, 4.24, 9.42], [8.81, 9.68, 6.76], [1.31, 6.81, 9.35], [6.8, 8.66, 5.94], [10.2, 7.95, 7.98], [2.79, 5.01, 10.08], [7.28, 4.72, 3.38], [2.8, 6.34, 2.62], [10.3, 2.54, 5.11], [7.91, 8.08, 8.73], [9.08, 7.81, 2.05], [3.01, 10.08, 0.91], [7.47, 0.45, 1.79], [2.06, 9.19, 5.07], [0.08, 3.42, 1.42], [3.56, 0.62, 9.24], [2.89, 6.96, 4.88], [5.06, 8.35, 4.14], [5.33, 0.69, 0.17], [3.73, 7.01, 9.06], [7.95, 0.09, 4.27], [6.85, 6.6, 1.97], [8.43, 1.46, 8.05], [0.94, 4.88, 3.57], [2.08, 2.54, 10.42], [9.75, 1.25, 2.89], [9.01, 10.1, 9.24], [3.93, 10.54, 4.17], [5.06, 3.77, 2.56], [5.67, 8.05, 8.04], [10.41, 10.55, 4.92], [3.17, 4.27, 4.39], [2.82, 7.54, 0.58], [8.51, 7.01, 6.39], [5.88, 0.15, 5.41], [4.93, 4.96, 8.92], [9.32, 5.84, 9.47], [4.97, 6.01, 3.53], [1.6, 0.02, 3.16], [2.2, 7.84, 7.26], [7.05, 8.87, 3.03], [6.91, 5.99, 8.1], [4.4, 3.19, 0.19], [2.85, 5.38, 7.54], [5.55, 2.37, 8.8], [9.92, 4.83, 5.55], [7.06, 9.06, 0.44], [9.94, 8.01, 10.33], [9.12, 3.51, 10.04], [0.13, 0.9, 7.14], [4.29, 9.17, 6.24], [1.48, 3.47, 6.82], [4.5, 5.58, 0.98], [9.0, 8.43, 4.51], [5.2, 10.0, 2.13], [8.13, 2.92, 1.89], [8.85, 5.24, 1.44], [9.45, 10.03, 0.99], [3.0, 8.67, 2.88], [6.02, 1.37, 3.36], [4.98, 3.84, 6.8], [2.35, 10.36, 7.24], [1.34, 2.53, 3.21], [0.95, 0.91, 1.07], [2.6, 4.11, 1.78], [7.9, 2.58, 4.4], [7.43, 3.62, 8.22], [6.63, 2.09, 6.5], [3.35, 3.19, 8.44], [0.38, 5.68, 7.55], [9.85, 3.29, 7.61], [4.86, 7.77, 1.75], [1.0, 8.87, 1.41], [4.73, 9.04, 10.22], [4.34, 1.27, 7.01], [0.33, 7.22, 5.63], [7.47, 1.74, 10.22], [7.08, 6.9, 4.37], [0.75, 7.58, 3.38], [5.96, 6.97, 10.16], [4.65, 2.29, 4.89], [7.26, 4.76, 5.89]], "P": [[1.83, 1.71, 8.28], [8.71, 1.26, 5.95], [10.12, 9.57, 3.0], [8.81, 5.14, 7.45], [9.41, 1.61, 0.71], [0.52, 9.28, 6.59], [3.75, 9.08, 8.33], [1.63, 5.38, 5.67], [8.04, 7.05, 0.22], [5.53, 4.23, 4.66], [6.09, 2.25, 1.39], [9.47, 3.89, 3.42]], "Zr": [[5.01, 6.45, 6.25], [6.36, 10.47, 8.26], [6.77, 4.5, 0.06], [0.68, 6.04, 1.12], [2.22, 1.56, 5.33], [1.15, 9.68, 9.51], [3.46, 1.66, 2.17]]}}, "density": {"method": "The volume that VASP's r²SCAN gave after the learned potential's quench.", "known_error": "Against 31 measured amorphous metals it was 3% high on average, and its root-mean-square error in a change was 9%.", "g_per_cm3": 8.38}}